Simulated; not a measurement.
{"material": "amorphous SiO₂/largely crystalline HfO₂ with an oxide layer of 50% La and 50% Y", "family": "dipole layers between amorphous silica and largely crystalline hafnia", "design": {"dopant": "Y", "codopant": "La", "share": 50}, "added_cations_1e14_per_cm2": {"La": 3.63, "Y": 3.63}, "method": "Learned potentials made this structure. NEP89 quenched the two films, and PET-MAD relaxed them, and then, with every mass set to 25 u, melted the middle of the stack at 5000 K, held it at 3200 K for 4.5 ps, cooled it to 1400 K in 9 ps and then to 100 K, and relaxed it. r²SCAN at 500 eV (PAW, Γ point, dipole correction) then relaxed it for up to 12 steps, towards 0.12 eV/Å. Atoms tagged 0 stayed where the potentials put them, and those tagged 2 moved as one body. The undoped stacks' and crystalline oxides' values were calculated beforehand in the DFT code, with the same PAW files. A threshold shift is the vacuum step of a blank, which is the same stack with a layer of HfO₂, less this stack's.", "check_against_measurements": "This method missed its check: for six elements, differences between mean shifts were 0.32 V off, where 0.25 was allowed and predicting no change gives 0.44. That supports a large change's direction, and not its size. The other quantities are unchecked. Measured with Y alone, in other stacks: −0.14 V for 0.1 nm of its oxide, and −0.22 V for 0.7 nm (Zheng et al., IEEE Transactions on Electron Devices, 2022).", "limits": "There is no silicon channel, gate metal or fixed charge, and the layer was put at the interface by hand. The potentials have no explicit long-range electrostatics. PET-MAD's energies favour large dipoles more than r²SCAN's do, so it probably exaggerates differences between layers. The slab's free faces can set its gap. The melt's height is fixed by an assumed volume for each oxide, which the added thickness mostly repeats.", "note": "This is one small glass. Its step scatters from glass to glass by 0.6 to 1.2 V, depending on the layer, so only the mean of many is a prediction. A state's shares are as the DFT code divides it among the atoms, and another division would give other shares.", "zero_of_the_shifts": "The blank only adds HfO₂ to HfO₂, which should shift nothing, yet its vacuum step lies 0.26 ± 0.05 V from that of the stack with no layer, for an unknown cause. So the zero of these shifts is unsure by about that much, and those from the blank were mostly more negative than the measured ones.", "threshold_shift_of_all_cells_V": {"mean": -0.47, "standard_error": 0.073, "cells": 127, "mean_from_the_stack_with_no_layer": -0.209}, "r2SCAN": {"vacuum_step_hafnia_less_silica_eV": -0.126, "slab_gap_eV": 3.987, "highest_filled_state_shares": {"O": 0.94, "Si": 0.02, "Hf": 0.0, "La": 0.02, "Y": 0.02}, "lowest_empty_state_shares": {"O": 0.53, "Si": 0.13, "Hf": 0.0, "La": 0.32, "Y": 0.02}, "threshold_shift_V": -1.78, "largest_force_left_eV_per_angstrom": 0.156, "dopants": {"La": {"effective_coordination_number": 4.85, "oxygen_bond_angstrom": 2.382, "share_of_its_oxygens_on_Si": 0.6, "share_of_its_oxygens_on_Hf": 0.45}, "Y": {"effective_coordination_number": 4.2, "oxygen_bond_angstrom": 2.198, "share_of_its_oxygens_on_Si": 0.72, "share_of_its_oxygens_on_Hf": 0.33}}, "Si_O_Si_bridges": 39, "oxygens_on_one_Si": 19, "O_O_bonds": 0}, "structure_from_the_learned_potentials": {"cell_angstrom": [10.5, 10.5, 30.0], "elements": "O O O O O Si O Si O O O O Si O Si O Si O Si O O O O Si O Si Si Si O Si O O O Si O Si Si O Si Si O O Si O O Si O Si O O O O O O O Si Si O O O O Si O O O O O O Si O O Si O Hf O O O O Hf Hf O O Hf O O Hf O O Hf O Hf O O O O O Hf O Hf O O O O O O O Hf O O O Hf Hf Hf O O Hf O Hf Hf O O O Hf Hf Hf O O O O O O Hf Hf Hf O O Hf O O O O O O Hf O O O La O O La La O O Y O La O Y O Y O Y O", "tags": "00010111010101100110000000010110111000000010110111001100010111111011110112222121121122112121222212112222122121122112121222111122211211121111121211111111111111111111", "positions_angstrom": [[1.98, 3.914, 8.255], [7.871, 2.614, 8.373], [5.545, 5.747, 6.877], [5.996, 8.738, 10.891], [4.013, 0.08, 6.297], [10.381, 2.018, 10.526], [0.772, 2.188, 13.984], [0.603, 3.981, 17.176], [9.98, 6.447, 5.495], [3.588, 7.29, 12.457], [4.756, 4.007, 8.644], [7.475, 9.592, 12.959], [0.583, 4.335, 8.984], [6.017, 2.509, 13.144], [2.574, 8.716, 12.548], [0.914, 9.46, 9.234], [7.845, 2.907, 6.758], [9.615, 9.15, 15.962], [2.03, 10.47, 9.899], [8.814, 4.104, 6.236], [8.344, 1.584, 5.922], [6.611, 7.559, 8.554], [1.002, 4.284, 5.841], [5.262, 9.753, 6.913], [1.362, 9.98, 6.72], [8.335, 0.04, 6.445], [10.143, 5.045, 6.335], [10.201, 10.306, 16.946], [5.351, 8.254, 6.289], [4.928, 6.321, 12.384], [8.747, 6.512, 16.964], [2.798, 0.661, 8.548], [7.3, 4.147, 11.382], [7.074, 8.315, 12.096], [4.711, 4.983, 13.325], [9.176, 7.733, 6.133], [5.084, 4.227, 7.075], [10.095, 8.07, 7.43], [2.203, 3.553, 6.667], [0.196, 9.522, 7.786], [6.27, 3.27, 6.507], [4.989, 9.603, 8.5], [5.089, 3.57, 14.158], [9.394, 0.018, 7.7], [9.21, 0.974, 10.215], [4.287, 4.493, 10.185], [2.123, 1.965, 6.362], [10.096, 3.182, 13.482], [8.267, 7.501, 11.357], [5.154, 5.805, 10.809], [6.756, 10.362, 6.784], [8.835, 9.25, 5.516], [0.217, 5.24, 10.298], [2.845, 9.678, 13.842], [10.26, 2.956, 9.157], [2.582, 0.539, 6.949], [6.294, 7.138, 7.006], [2.738, 9.592, 11.093], [7.734, 7.048, 6.326], [2.788, 4.846, 10.559], [6.776, 1.672, 10.699], [6.269, 2.936, 11.564], [4.768, 3.216, 11.047], [0.067, 4.778, 13.39], [1.298, 1.239, 10.613], [10.331, 5.324, 7.938], [7.34, 10.229, 9.201], [10.036, 2.85, 11.83], [7.793, 1.269, 9.52], [3.805, 2.709, 14.553], [3.7, 4.014, 6.258], [6.254, 9.04, 9.354], [1.589, 2.711, 17.249], [1.848, 7.372, 22.977], [5.346, 0.689, 24.505], [0.098, 1.003, 22.679], [5.345, 3.496, 24.443], [3.699, 7.853, 18.876], [8.849, 2.122, 22.972], [5.398, 1.134, 19.225], [3.794, 10.491, 18.468], [1.846, 0.69, 24.5], [3.562, 3.908, 20.31], [9.131, 1.076, 17.003], [5.35, 8.75, 24.451], [5.349, 7.373, 22.982], [6.999, 10.269, 18.732], [9.935, 9.759, 18.495], [3.599, 10.038, 24.076], [1.754, 10.149, 20.075], [0.1, 10.04, 24.075], [7.06, 5.09, 18.672], [3.598, 1.004, 22.685], [8.849, 5.937, 24.502], [5.344, 5.936, 24.505], [7.102, 8.781, 22.5], [2.052, 1.314, 18.764], [0.098, 6.256, 22.683], [8.744, 1.009, 19.145], [5.412, 7.626, 20.784], [1.847, 5.936, 24.498], [3.598, 6.256, 22.682], [1.844, 3.497, 24.438], [7.098, 6.257, 22.69], [1.972, 2.422, 20.762], [3.592, 3.526, 22.488], [0.096, 4.786, 24.067], [5.291, 10.193, 20.642], [0.098, 8.777, 22.497], [8.862, 7.603, 20.848], [0.079, 3.534, 20.36], [3.594, 4.786, 24.069], [5.347, 2.122, 22.976], [8.727, 2.355, 20.813], [5.543, 7.415, 17.097], [7.099, 10.039, 24.081], [5.444, 2.356, 20.843], [1.847, 2.121, 22.969], [7.098, 9.014, 20.452], [1.851, 8.748, 24.446], [8.847, 3.498, 24.441], [0.093, 3.527, 22.484], [2.076, 6.533, 18.759], [5.435, 6.45, 19.028], [0.058, 8.843, 20.318], [3.766, 5.317, 18.759], [7.096, 3.53, 22.49], [7.098, 1.007, 22.691], [8.85, 8.749, 24.454], [8.877, 4.867, 20.577], [7.09, 2.372, 18.756], [7.096, 4.787, 24.074], [7.085, 3.782, 20.363], [3.51, 9.122, 20.387], [8.832, 10.137, 20.667], [8.853, 0.69, 24.502], [8.826, 6.259, 19.084], [1.905, 7.694, 20.8], [5.386, 4.906, 20.595], [3.786, 2.463, 18.891], [1.67, 4.874, 20.11], [3.607, 8.78, 22.495], [0.122, 7.22, 19.006], [8.849, 7.376, 22.982], [7.299, 7.662, 18.958], [1.306, 0.186, 16.832], [1.968, 7.719, 16.928], [7.97, 3.831, 16.55], [1.442, 5.358, 17.213], [9.986, 4.189, 18.425], [3.86, 8.828, 16.604], [0.175, 6.829, 15.752], [10.15, 4.179, 15.899], [6.192, 7.181, 12.923], [7.345, 0.772, 14.237], [6.35, 10.138, 15.761], [8.307, 5.678, 10.205], [1.199, 7.858, 12.624], [7.426, 8.63, 16.891], [8.692, 2.653, 14.165], [1.446, 5.762, 12.016], [6.097, 3.857, 15.371], [2.271, 1.285, 14.922], [0.117, 1.786, 19.252]]}, "structure_after_r2SCAN": {"cell_angstrom": [10.5, 10.5, 30.0], "elements": "O O O O O Si O Si O O O O Si O Si O Si O Si O O O O Si O Si Si Si O Si O O O Si O Si Si O Si Si O O Si O O Si O Si O O O O O O O Si Si O O O O Si O O O O O O Si O O Si O Hf O O O O Hf Hf O O Hf O O Hf O O Hf O Hf O O O O O Hf O Hf O O O O O O O Hf O O O Hf Hf Hf O O Hf O Hf Hf O O O Hf Hf Hf O O O O O O Hf Hf Hf O O Hf O O O O O O Hf O O O La O O La La O O Y O La O Y O Y O Y O", "tags": "00010111010101100110000000010110111000000010110111001100010111111011110112222121121122112121222212112222122121122112121222111122211211121111121211111111111111111111", "positions_angstrom": [[1.98, 3.914, 8.255], [7.871, 2.614, 8.373], [5.545, 5.747, 6.877], [6.087, 8.814, 10.883], [4.013, 0.08, 6.297], [10.37, 2.094, 10.57], [0.812, 2.132, 13.675], [0.989, 4.009, 16.493], [9.98, 6.447, 5.495], [3.829, 7.4, 12.296], [4.756, 4.007, 8.644], [7.754, 9.677, 12.84], [0.583, 4.335, 8.984], [6.142, 2.554, 13.05], [2.839, 8.793, 12.44], [0.914, 9.46, 9.234], [7.845, 2.907, 6.758], [9.949, 9.202, 15.257], [2.017, 10.501, 9.874], [8.814, 4.104, 6.236], [8.344, 1.584, 5.922], [6.611, 7.559, 8.554], [1.002, 4.284, 5.841], [5.262, 9.753, 6.913], [1.362, 9.98, 6.72], [8.335, 0.04, 6.445], [10.143, 5.045, 6.335], [10.504, 10.339, 16.274], [5.351, 8.254, 6.289], [5.164, 6.425, 12.277], [9.093, 6.562, 16.284], [2.798, 0.661, 8.548], [7.36, 4.039, 11.153], [7.269, 8.425, 11.998], [4.964, 5.12, 13.219], [9.176, 7.733, 6.133], [5.084, 4.227, 7.075], [10.095, 8.07, 7.43], [2.203, 3.553, 6.667], [0.196, 9.522, 7.786], [6.27, 3.27, 6.507], [4.989, 9.603, 8.5], [5.212, 3.659, 14.006], [9.394, 0.018, 7.7], [9.129, 1.092, 10.347], [4.419, 4.605, 10.148], [2.123, 1.965, 6.362], [10.302, 3.404, 13.473], [8.405, 7.586, 11.206], [5.389, 5.875, 10.716], [6.756, 10.362, 6.784], [8.835, 9.25, 5.516], [0.299, 5.306, 10.243], [3.256, 9.776, 13.648], [10.26, 2.956, 9.157], [2.582, 0.539, 6.949], [6.294, 7.138, 7.006], [2.83, 9.63, 10.988], [7.734, 7.048, 6.326], [2.951, 5.098, 10.393], [6.592, 1.613, 10.564], [6.27, 2.915, 11.459], [4.757, 3.331, 11.073], [0.342, 5.01, 13.162], [1.251, 1.229, 10.604], [10.331, 5.324, 7.938], [7.402, 10.222, 9.156], [10.16, 3.103, 11.753], [7.767, 1.283, 9.517], [3.821, 2.936, 14.194], [3.7, 4.014, 6.258], [6.288, 9.06, 9.328], [1.991, 2.754, 16.584], [2.263, 7.46, 22.251], [5.76, 0.777, 23.779], [0.512, 1.09, 21.953], [5.759, 3.584, 23.717], [4.12, 7.928, 18.159], [9.263, 2.21, 22.246], [5.788, 1.227, 18.493], [4.156, 10.577, 17.794], [2.26, 0.777, 23.774], [3.952, 4.0, 19.582], [9.376, 1.051, 16.237], [5.764, 8.837, 23.725], [5.764, 7.461, 22.256], [7.398, 10.371, 18.072], [10.22, 9.793, 17.803], [4.013, 10.125, 23.351], [2.125, 10.219, 19.385], [0.514, 10.127, 23.349], [7.472, 5.219, 18.059], [4.012, 1.091, 21.959], [9.263, 6.024, 23.776], [5.758, 6.023, 23.779], [7.516, 8.869, 21.774], [2.44, 1.387, 18.128], [0.512, 6.343, 21.957], [9.11, 1.096, 18.46], [5.804, 7.73, 20.077], [2.261, 6.023, 23.772], [4.012, 6.344, 21.956], [2.259, 3.584, 23.712], [7.512, 6.345, 21.964], [2.359, 2.492, 20.04], [4.006, 3.613, 21.762], [0.51, 4.873, 23.341], [5.675, 10.29, 19.921], [0.512, 8.864, 21.771], [9.289, 7.688, 20.132], [0.467, 3.618, 19.641], [4.008, 4.874, 23.343], [5.761, 2.209, 22.25], [9.119, 2.445, 20.096], [5.98, 7.421, 16.401], [7.514, 10.127, 23.355], [5.87, 2.437, 20.117], [2.261, 2.209, 22.243], [7.492, 9.129, 19.751], [2.266, 8.835, 23.72], [9.261, 3.585, 23.715], [0.507, 3.615, 21.758], [2.488, 6.614, 17.974], [5.813, 6.541, 18.344], [0.466, 8.923, 19.607], [4.16, 5.397, 18.031], [7.51, 3.618, 21.764], [7.512, 1.094, 21.965], [9.264, 8.836, 23.728], [9.304, 4.953, 19.893], [7.495, 2.487, 18.038], [7.51, 4.874, 23.348], [7.476, 3.867, 19.672], [3.913, 9.196, 19.666], [9.236, 10.24, 19.989], [9.267, 0.778, 23.776], [9.252, 6.362, 18.435], [2.313, 7.768, 20.065], [5.76, 4.992, 19.887], [4.179, 2.551, 18.195], [2.054, 4.932, 19.345], [4.021, 8.867, 21.769], [0.535, 7.312, 18.252], [9.264, 7.463, 22.256], [7.703, 7.754, 18.286], [1.596, 0.221, 16.267], [2.409, 7.769, 16.207], [8.215, 4.12, 16.01], [1.791, 5.399, 16.439], [10.371, 4.277, 17.713], [4.339, 8.96, 15.887], [0.567, 7.021, 15.065], [10.49, 3.965, 15.238], [6.418, 7.281, 12.856], [7.743, 0.919, 14.104], [6.532, 10.228, 15.399], [8.389, 5.675, 10.168], [1.457, 7.972, 12.698], [7.806, 8.629, 16.268], [8.744, 2.967, 13.883], [1.633, 5.955, 11.795], [6.125, 3.837, 15.294], [2.464, 1.397, 14.514], [0.482, 1.859, 18.518]]}, "run_times": ["melt and quench of 2 cells with the learned potential PET-MAD, 64 runs (164 atoms): 2,555 to 6,030 s each on 4 vCPUs (AMD EPYC, Intel Xeon).", "r²SCAN relaxation, 128 runs (164 atoms): 91 to 1,056 s each on 16 vCPUs (AMD EPYC, Intel Xeon).", "HSE06 single point, 4 runs (164 atoms): 394 to 1,043 s each on 16 vCPUs (AMD EPYC, Intel Xeon)."]}